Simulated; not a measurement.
{"material": "amorphous SiO₂/largely crystalline HfO₂ with an oxide layer of 75% Lu and 25% Ge", "family": "dipole layers between amorphous silica and largely crystalline hafnia", "design": {"dopant": "Ge", "codopant": "Lu", "share": 75}, "added_cations_1e14_per_cm2": {"Ge": 1.81, "Lu": 5.44}, "method": "Learned potentials made this structure. NEP89 quenched the two films, and PET-MAD relaxed them, and then, with every mass set to 25 u, melted the middle of the stack at 5000 K, held it at 3200 K for 4.5 ps, cooled it to 1400 K in 9 ps and then to 100 K, and relaxed it. r²SCAN at 500 eV (PAW, Γ point, dipole correction) then relaxed it for up to 12 steps, towards 0.12 eV/Å. Atoms tagged 0 stayed where the potentials put them, and those tagged 2 moved as one body. The undoped stacks' and crystalline oxides' values were calculated beforehand in the DFT code, with the same PAW files. A threshold shift is the vacuum step of a blank, which is the same stack with a layer of HfO₂, less this stack's.", "check_against_measurements": "This method missed its check: for six elements, differences between mean shifts were 0.32 V off, where 0.25 was allowed and predicting no change gives 0.44. That supports a large change's direction, and not its size. The other quantities are unchecked. No measured shift was compared for Ge. No measured shift was compared for Lu.", "limits": "There is no silicon channel, gate metal or fixed charge, and the layer was put at the interface by hand. The potentials have no explicit long-range electrostatics. PET-MAD's energies favour large dipoles more than r²SCAN's do, so it probably exaggerates differences between layers. The slab's free faces can set its gap. The melt's height is fixed by an assumed volume for each oxide, which the added thickness mostly repeats.", "note": "This is one small glass. Its step scatters from glass to glass by 0.6 to 1.2 V, depending on the layer, so only the mean of many is a prediction. A state's shares are as the DFT code divides it among the atoms, and another division would give other shares.", "zero_of_the_shifts": "The blank only adds HfO₂ to HfO₂, which should shift nothing, yet its vacuum step lies 0.26 ± 0.05 V from that of the stack with no layer, for an unknown cause. So the zero of these shifts is unsure by about that much, and those from the blank were mostly more negative than the measured ones. This layer's mean shift is negative from the blank and positive from the stack with no layer, so the calculation doesn't show which way it moves a threshold.", "threshold_shift_of_all_cells_V": {"mean": -0.256, "standard_error": 0.082, "cells": 127, "mean_from_the_stack_with_no_layer": 0.015}, "r2SCAN": {"vacuum_step_hafnia_less_silica_eV": -1.779, "slab_gap_eV": 3.812, "highest_filled_state_shares": {"Si": 0.04, "O": 0.91, "Hf": 0.0, "Ge": 0.0, "Lu": 0.05}, "lowest_empty_state_shares": {"Si": 0.02, "O": 0.58, "Hf": 0.19, "Ge": 0.18, "Lu": 0.04}, "threshold_shift_V": 0.383, "largest_force_left_eV_per_angstrom": 0.529, "dopants": {"Ge": {"effective_coordination_number": 4.38, "oxygen_bond_angstrom": 1.807, "share_of_its_oxygens_on_Si": 0.12, "share_of_its_oxygens_on_Hf": 0.88}, "Lu": {"effective_coordination_number": 5.26, "oxygen_bond_angstrom": 2.216, "share_of_its_oxygens_on_Si": 0.6, "share_of_its_oxygens_on_Hf": 0.64}}, "Si_O_Si_bridges": 37, "oxygens_on_one_Si": 22, "O_O_bonds": 0}, "structure_from_the_learned_potentials": {"cell_angstrom": [10.5, 10.5, 29.0], "elements": "Si O O Si O O O O O O O O O O Si O O O O Si O Si O Si O O O Si O O Si O Si Si O O O O O Si O O Si Si Si Si Si O O O O O O Si Si O O O Si Si Si Si O O O O O O Si Si O O O O Hf O O Hf Hf O O Hf O O O O O Hf Hf O O Hf Hf O O Hf O O O O O Hf O O O Hf Hf Hf O O Hf O O O Hf O O O O O O O O Hf O Hf Hf Hf Hf O O O O O O O O Hf Hf Hf Hf O O O O Ge O O Lu O Lu Ge O Lu O O O Lu Lu O O O O Lu O", "tags": "100111110011010010000000101011011001100100010100000110010011110011111001221221222221111112221121211121212221121212221122112211212111221212221111111111111111111111111", "positions_angstrom": [[5.564, 5.924, 9.816], [6.033, 1.217, 6.307], [3.886, 8.082, 8.622], [0.083, 1.883, 17.222], [0.74, 2.988, 11.619], [9.776, 4.863, 12.556], [10.174, 9.753, 10.475], [6.467, 2.125, 9.59], [4.447, 2.524, 8.033], [1.002, 2.716, 5.27], [3.635, 3.831, 12.136], [8.763, 1.434, 10.539], [8.086, 0.843, 7.992], [1.063, 7.869, 9.458], [3.244, 1.565, 8.563], [6.092, 9.52, 7.839], [8.761, 10.434, 12.674], [9.304, 9.105, 8.041], [6.905, 5.936, 6.035], [1.547, 9.244, 5.874], [5.449, 5.414, 8.286], [9.769, 4.477, 8.502], [0.288, 3.91, 7.402], [2.596, 6.413, 5.996], [5.559, 9.31, 13.023], [10.462, 9.365, 5.594], [8.992, 7.453, 10.037], [6.982, 0.121, 7.009], [8.29, 5.075, 14.802], [4.068, 5.851, 10.476], [2.14, 1.703, 5.884], [1.667, 5.516, 11.661], [7.739, 6.144, 15.944], [4.805, 9.402, 8.81], [7.857, 9.764, 5.94], [8.762, 3.264, 8.817], [3.084, 10.004, 12.417], [8.753, 5.523, 7.812], [1.642, 5.239, 5.398], [3.283, 5.405, 11.852], [5.622, 3.816, 6.134], [9.032, 7.354, 5.978], [8.516, 5.862, 6.248], [7.566, 7.933, 10.701], [4.952, 2.414, 6.482], [8.832, 10.442, 11.074], [9.152, 8.893, 6.406], [4.192, 6.049, 5.977], [2.104, 0.169, 5.332], [2.278, 7.878, 5.292], [9.487, 4.816, 5.387], [3.041, 1.942, 10.11], [1.318, 6.521, 19.971], [5.515, 5.344, 6.65], [2.284, 7.912, 8.374], [4.918, 9.613, 10.442], [2.138, 6.531, 7.552], [2.01, 1.713, 7.521], [10.059, 8.524, 9.41], [2.476, 10.103, 13.957], [0.424, 4.52, 11.363], [7.981, 1.935, 9.195], [3.814, 0.082, 8.4], [1.738, 9.137, 7.477], [10.401, 4.946, 9.896], [8.632, 9.451, 15.158], [3.401, 0.712, 14.734], [4.845, 1.243, 12.151], [4.686, 10.15, 11.944], [0.465, 4.179, 5.812], [3.65, 2.209, 5.535], [4.786, 4.695, 18.446], [7.358, 10.081, 23.664], [2.11, 3.07, 23.681], [5.173, 9.326, 18.193], [2.11, 10.075, 23.669], [4.553, 6.567, 23.73], [2.032, 8.401, 19.392], [5.982, 3.07, 22.19], [9.797, 3.074, 23.727], [7.357, 3.078, 23.657], [0.737, 10.076, 22.197], [9.799, 6.577, 23.721], [6.171, 3.033, 20.05], [6.76, 5.29, 17.042], [7.011, 8.544, 18.097], [6.144, 3.114, 15.674], [6.676, 9.095, 14.605], [6.651, 4.89, 19.374], [2.11, 6.577, 23.68], [4.553, 3.065, 23.725], [0.739, 3.077, 22.206], [2.533, 4.523, 19.682], [1.064, 0.375, 13.584], [10.122, 4.825, 21.912], [4.963, 1.207, 15.854], [2.146, 8.323, 21.718], [3.971, 2.9, 16.581], [5.8, 10.09, 20.037], [5.548, 0.964, 17.772], [7.394, 8.325, 21.712], [7.813, 7.782, 19.708], [10.121, 8.326, 21.906], [8.442, 5.856, 19.229], [2.149, 4.828, 21.724], [8.652, 8.326, 23.294], [3.402, 1.318, 23.303], [4.949, 1.431, 19.62], [1.032, 5.475, 15.277], [7.396, 4.833, 21.708], [10.24, 4.14, 14.511], [4.553, 10.068, 23.728], [1.424, 3.057, 14.477], [9.799, 10.076, 23.72], [8.649, 1.325, 23.292], [7.393, 1.326, 21.706], [1.019, 3.279, 20.09], [6.073, 6.595, 20.104], [10.121, 1.328, 21.908], [4.866, 1.318, 21.906], [9.009, 6.872, 16.655], [9.569, 8.266, 19.103], [4.871, 4.822, 21.915], [3.402, 8.317, 23.303], [1.054, 8.071, 17.63], [2.139, 3.765, 16.25], [8.649, 4.825, 23.295], [9.714, 0.467, 14.281], [5.983, 10.071, 22.195], [1.707, 4.885, 17.918], [1.723, 2.045, 17.409], [1.017, 10.029, 20.092], [2.146, 1.33, 21.718], [4.87, 8.319, 21.912], [3.398, 2.703, 19.686], [7.359, 6.576, 23.674], [6.781, 7.17, 15.13], [0.74, 6.576, 22.203], [5.988, 6.572, 22.2], [3.405, 4.818, 23.308], [1.664, 1.358, 19.499], [8.924, 2.379, 14.325], [3.345, 0.126, 19.036], [10.197, 1.383, 18.685], [3.652, 6.36, 13.078], [7.151, 2.561, 14.298], [6.308, 7.369, 9.825], [6.602, 0.903, 14.622], [5.403, 2.96, 11.079], [5.333, 9.581, 16.064], [10.43, 6.227, 18.251], [5.092, 4.397, 16.703], [6.729, 3.4, 12.872], [9.662, 9.042, 17.133], [7.567, 9.548, 10.585], [10.245, 0.59, 16.275], [3.803, 5.273, 15.883], [2.691, 6.755, 14.812], [2.463, 1.999, 12.142], [2.245, 8.762, 14.753], [10.242, 3.344, 16.54], [3.82, 7.991, 18.646], [7.527, 7.399, 12.219], [7.675, 5.376, 12.567], [6.461, 4.958, 10.788]]}, "structure_after_r2SCAN": {"cell_angstrom": [10.5, 10.5, 29.0], "elements": "Si O O Si O O O O O O O O O O Si O O O O Si O Si O Si O O O Si O O Si O Si Si O O O O O Si O O Si Si Si Si Si O O O O O O Si Si O O O Si Si Si Si O O O O O O Si Si O O O O Hf O O Hf Hf O O Hf O O O O O Hf Hf O O Hf Hf O O Hf O O O O O Hf O O O Hf Hf Hf O O Hf O O O Hf O O O O O O O O Hf O Hf Hf Hf Hf O O O O O O O O Hf Hf Hf Hf O O O O Ge O O Lu O Lu Ge O Lu O O O Lu Lu O O O O Lu O", "tags": "100111110011010010000000101011011001100100010100000110010011110011111001221221222221111112221121211121212221121212221122112211212111221212221111111111111111111111111", "positions_angstrom": [[5.643, 5.913, 9.813], [6.033, 1.217, 6.307], [3.886, 8.082, 8.622], [0.549, 1.422, 16.994], [0.785, 3.324, 12.022], [9.912, 5.217, 12.519], [10.242, 9.809, 10.381], [6.467, 2.131, 9.603], [4.447, 2.524, 8.033], [1.002, 2.716, 5.27], [3.746, 3.861, 11.995], [8.746, 1.418, 10.586], [8.086, 0.843, 7.992], [1.091, 7.857, 9.469], [3.244, 1.565, 8.563], [6.092, 9.52, 7.839], [8.816, 10.105, 12.578], [9.304, 9.105, 8.041], [6.905, 5.936, 6.035], [1.547, 9.244, 5.874], [5.449, 5.414, 8.286], [9.769, 4.477, 8.502], [0.288, 3.91, 7.402], [2.596, 6.413, 5.996], [5.812, 9.378, 12.89], [10.462, 9.365, 5.594], [9.092, 7.445, 10.063], [6.982, 0.121, 7.009], [8.66, 4.394, 14.648], [4.203, 6.012, 10.543], [2.14, 1.703, 5.884], [1.842, 5.688, 11.555], [8.208, 5.633, 15.655], [4.805, 9.402, 8.81], [7.857, 9.764, 5.94], [8.788, 3.263, 8.883], [3.252, 9.619, 12.324], [8.753, 5.523, 7.812], [1.642, 5.239, 5.398], [3.429, 5.477, 11.888], [5.622, 3.816, 6.134], [9.032, 7.354, 5.978], [8.516, 5.862, 6.248], [7.628, 7.931, 10.596], [4.952, 2.414, 6.482], [8.866, 10.392, 11.001], [9.152, 8.893, 6.406], [4.192, 6.049, 5.977], [2.104, 0.169, 5.332], [2.278, 7.878, 5.292], [9.487, 4.816, 5.387], [2.841, 1.903, 10.066], [1.995, 5.954, 19.554], [5.515, 5.344, 6.65], [2.284, 7.912, 8.374], [5.043, 9.627, 10.393], [2.138, 6.531, 7.552], [2.01, 1.713, 7.521], [10.111, 8.536, 9.377], [2.622, 9.758, 13.838], [0.521, 4.809, 11.363], [7.982, 1.927, 9.208], [3.814, 0.082, 8.4], [1.738, 9.137, 7.477], [10.512, 4.939, 9.848], [9.095, 8.928, 14.838], [3.711, 0.126, 14.695], [4.732, 1.207, 12.148], [4.769, 10.084, 11.904], [0.465, 4.179, 5.812], [3.65, 2.209, 5.535], [5.28, 4.207, 18.197], [8.105, 9.52, 23.234], [2.857, 2.509, 23.251], [5.864, 8.788, 17.727], [2.857, 9.514, 23.239], [5.3, 6.006, 23.3], [2.656, 7.787, 18.913], [6.729, 2.509, 21.76], [10.544, 2.513, 23.297], [8.104, 2.517, 23.227], [1.484, 9.515, 21.768], [10.546, 6.016, 23.291], [6.856, 2.493, 19.601], [7.17, 4.971, 16.78], [7.754, 8.032, 17.66], [6.655, 2.714, 15.631], [7.251, 8.66, 14.002], [7.296, 4.364, 18.96], [2.857, 6.016, 23.25], [5.3, 2.504, 23.295], [1.486, 2.516, 21.776], [3.29, 3.963, 19.296], [1.306, 0.202, 13.389], [10.87, 4.264, 21.482], [5.484, 0.682, 15.495], [2.893, 7.762, 21.288], [4.441, 2.366, 16.26], [6.51, 9.51, 19.601], [6.196, 0.417, 17.337], [8.141, 7.764, 21.283], [8.541, 7.244, 19.261], [10.868, 7.765, 21.476], [9.094, 5.28, 18.763], [2.896, 4.267, 21.295], [9.399, 7.764, 22.865], [4.149, 0.757, 22.873], [5.644, 0.858, 19.21], [1.41, 5.041, 15.145], [8.143, 4.272, 21.278], [10.728, 3.813, 14.06], [5.3, 9.507, 23.298], [1.914, 2.669, 14.169], [10.546, 9.514, 23.29], [9.396, 0.764, 22.862], [8.14, 0.765, 21.276], [1.758, 2.709, 19.705], [6.794, 6.091, 19.686], [10.868, 0.768, 21.478], [5.613, 0.758, 21.476], [9.544, 6.337, 16.224], [10.322, 7.627, 18.616], [5.618, 4.26, 21.485], [4.149, 7.756, 22.873], [1.783, 7.312, 17.09], [2.623, 3.216, 15.937], [9.396, 4.264, 22.865], [9.986, 0.109, 14.112], [6.731, 9.51, 21.765], [2.359, 4.316, 17.603], [2.211, 1.439, 17.005], [1.735, 9.443, 19.63], [2.893, 0.769, 21.288], [5.617, 7.758, 21.482], [4.089, 2.111, 19.27], [8.106, 6.016, 23.244], [7.375, 6.591, 14.61], [1.487, 6.015, 21.773], [6.735, 6.01, 21.77], [4.152, 4.258, 22.878], [2.354, 0.808, 19.066], [9.438, 2.077, 14.017], [4.067, -0.415, 18.571], [10.802, 0.929, 18.476], [3.792, 6.278, 13.215], [7.697, 2.439, 14.223], [6.417, 7.34, 9.722], [7.203, 0.694, 14.367], [5.62, 2.954, 11.25], [5.979, 9.05, 15.637], [11.054, 5.535, 17.746], [5.499, 3.916, 16.442], [7.061, 3.264, 12.837], [10.274, 8.426, 16.642], [7.624, 9.531, 10.43], [10.516, 0.165, 16.076], [4.242, 4.791, 15.596], [2.934, 6.558, 15.101], [2.56, 1.986, 12.132], [2.079, 8.463, 14.599], [10.785, 2.902, 16.315], [4.45, 7.461, 18.12], [7.534, 7.459, 12.162], [7.793, 5.355, 12.627], [6.539, 4.976, 10.823]]}, "run_times": ["melt and quench of 2 cells with the learned potential PET-MAD, 64 runs (165 atoms): 2,014 to 6,081 s each on 4 vCPUs (AMD EPYC, Intel Xeon).", "r²SCAN relaxation, 128 runs (165 atoms): 111 to 1,196 s each on 16 vCPUs (AMD EPYC, Intel Xeon).", "HSE06 single point, 4 runs (165 atoms): 721 to 975 s each on 16 vCPUs (AMD EPYC, Intel Xeon)."]}